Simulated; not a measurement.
{"formula": "CaGaSb", "space_group": "Cmcm", "property": "band gap", "method": {"name": "HSE06, without phonons or spin–orbit coupling, but for the values that name the coupling", "program": "dft", "known_error": "In our tests HSE06 closed several narrow gaps, of up to 0.3 eV, and an optical one of 0.75 eV. A zero can also be false where the real crystal has a lower symmetry."}, "structure": {"cell": {"a": 4.217, "b": 16.481, "c": 4.688}, "sites": [["Ca", "4c", 0, 0.1652, 0.25], ["Ga", "4c", 0, 0.9678, 0.25], ["Sb", "4c", 0, 0.3596, 0.25]], "relaxed_in": "r²SCAN+rVV10", "starting_structure": "a calculated one from the Alexandria database"}, "values": {"band_gap_eV": 0.0, "band_gap_with_spin_orbit_eV": 0.0}, "ground_state": {"method": "r²SCAN+rVV10", "program": "dft", "energy_above_hull_meV_per_atom": 0, "band_gap_eV": 0.0, "band_gap_with_spin_orbit_eV": 0.0, "magnetic_order": "none"}, "notes_on_the_results": {"notes": ["The valence and conduction bands overlap, by at least 0.46 eV.", "When HSE06 is made self-consistent with spin–orbit coupling, any gap is still under 0.05 eV."]}, "run_times": {"this_property": ["HSE06 single point with band energies (6 atoms, 100 k-points, bands at 8 k-points): 17 s on 16 vCPUs (AMD EPYC).", "HSE06+SOC single point with band energies (6 atoms, 100 k-points, bands at 3 k-points): 2.0 min on 16 vCPUs (AMD EPYC).", "Together these used 37 vCPU-minutes."]}}